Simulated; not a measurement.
{"formula": "K4CePr3S8", "space_group": "R-3m", "property": "effective masses", "method": {"name": "r²SCAN+rVV10 without spin–orbit coupling or phonons, as the bare bands' conductivity masses, averaged over each edge's carriers at 300 K", "program": "Our DFT code and BoltzTraP2 26.3.1", "known_error": "We have no test on magnets or on bands as narrow as its holes', whose masses depend strongly on the functional, and whose real carriers often hop as small polarons."}, "notes": ["A carrier's mass is the harmonic mean over directions.", "The distance to the next band is the least at one k-point, among the states within 0.1 eV of the edge.", "A density-of-states mass is that of one band with both spins which would hold as many carriers.", "Real 4f levels, which are left out, can lie within the gap, and then take the place of a band edge.", "The moments are held in their order, which a real crystal may have lost at 300 K. Another order, even of nearly the same energy, can halve or double a heavy mass.", "Values are capped at 50 mₑ. A heavier mass is only rough, and the interpolation's noise can make it far too light.", "The calculated cell is nearly 4 copies of a smaller one. That folds the bands, so the next band can be the same one, brought from another wavevector.", "The remaining notes are on the crystal's structure and ground state.", "Pr is calculated as trivalent, with its 4f electrons held in the core, so their moment and levels are left out. Its PAW file is pslibrary's, regenerated with an added f projector that was set by agreement with VASP.", "r²SCAN leaves the 4f electron of trivalent Ce at the Fermi level, which can make an insulator a metal. A partly filled 4f shell has several states in r²SCAN, and a calculation can end in one that is up to 0.1 eV per atom above the lowest.", "Beside the open 4f shell of trivalent Ce, Eu or Yb, the gap in r²SCAN+rVV10 usually opens at the 4f levels, and was 4 to 8 times too narrow in our tests on five oxides.", "r²SCAN+rVV10 can choose the wrong magnetic order, or give one to a crystal that really has none."], "caution": "Some of these results are doubtful; see the notes after them.", "values": {"electron_mass_mₑ": 0.66, "electron_masses_by_direction_mₑ": {"in the ab plane": 0.62, "along c": 0.76}, "electron_density_of_states_mass_mₑ": 1.0, "effective_density_of_conduction_states_at_300_K_per_cm3": 2.5e+19, "distance_to_the_next_conduction_band_of_its_spin_eV": 0.0, "distance_to_the_conduction_bottom_of_the_other_spin_eV": 0.03, "hole_mass_mₑ": "over 50", "hole_masses_by_direction_mₑ": {"in the ab plane": "over 50", "along c": "over 50"}, "hole_density_of_states_mass_mₑ": 16, "effective_density_of_valence_states_at_300_K_per_cm3": 1.7e+21, "distance_to_the_next_valence_band_of_its_spin_eV": 1.94, "distance_to_the_valence_top_of_the_other_spin_eV": 1.92}, "structure": {"cell": {"a": 8.418, "c": 21.857}, "sites": [["K", "3a", 0, 0, 0], ["K", "9e", 0.5, 0, 0], ["Ce", "3b", 0, 0, 0.5], ["Pr", "9d", 0.5, 0, 0.5], ["S", "6c", 0, 0, 0.2376], ["S", "18h", 0.1663, 0.8337, 0.5706]], "relaxed_in": "r²SCAN+rVV10", "starting_structure": "a calculated one from the Alexandria database"}, "ground_state": {"method": "r²SCAN+rVV10", "program": "our DFT code", "energy_above_hull_meV_per_atom": 0, "magnetic_order_without_the_4f_moments_of_Pr": "ferromagnetic"}, "notes_on_the_results": {"notes": ["Two bands of one spin meet at the conduction bottom, to within 5 meV.", "Holes: 750 mₑ in the ab plane and 9100 along c, with a harmonic mean of 1100. Their density-of-states mass, that of one band with both spins which would hold as many carriers as all their valleys do, is 16.3 mₑ. At the edge's own wavevector, the next band of its spin lies 1.94 eV lower. Among the states within 0.1 eV of the edge, that vertical distance is no smaller. The other spin's edge lies about 1.92 eV lower.", "The gap of these bands, 0.69 eV, is well under HSE06's, 2.87, so their edges may be other states than the real ones, or have other shapes.", "The conduction band may be cerium's 4f, which r²SCAN misplaces.", "The remaining notes are on the crystal's structure and ground state.", "The spins lie 8.4 Å or more apart and hardly couple, so they would be paramagnetic at all but the lowest temperatures."]}, "run_times": {"this_property": ["Our DFT code, r²SCAN+rVV10 single point with band energies, 6 runs (16 atoms, 128 k-points, spin-polarised): from 28 s (bands at 75 k-points) to 2.6 min (bands at 320 k-points) on 16 vCPUs, summing to 7.6 min.", "BoltzTraP2, band interpolation and Boltzmann transport (16 atoms, 8 bands, 305 irreducible k-points): 7 s on 4 vCPUs (AMD EPYC).", "Together these used 2.0 vCPU-hours."]}}